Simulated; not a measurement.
{"formula": "VWIr3", "space_group": "P-1", "property": "electric field gradients and quadrupole couplings", "method": {"name": "r²SCAN", "program": "dft", "known_error": "These runs use's own PAW data, which differ from the ground state's."}, "notes": ["The gradients are for atoms at rest. Vzz is the tensor's principal value of largest size. A coupling is the size of eQVzz/h, for the isotope's tabulated quadrupole moment Q (Stone, IAEA, INDC(NDS)-0833, 2021). A site's number counts its element's sites in the structure's order.", "Spin–orbit coupling is left out, which can move the gradients at and beside W and Ir. In our tests it moved some heavy elements' by next to nothing, and Bi's in Bi₂Se₃ by over half.", "We haven't compared a gradient at W with measurement, so the known error doesn't cover it."], "caution": "Some of these results are doubtful; see the notes after them.", "values": {"sites": {"V": {"Vzz_1e21_V_per_m2": -1.25, "asymmetry": 0.23, "isotope": "51V", "quadrupole_coupling_size_MHz": 1.57, "highest_NQR_line_MHz": 0.334}, "W": {"Vzz_1e21_V_per_m2": 7.02, "asymmetry": 0.61}, "Ir1": {"Vzz_1e21_V_per_m2": 6.98, "asymmetry": 0.53, "Vzz_axis": "at 89° to its shortest bond (to W)", "isotope": "191Ir", "quadrupole_coupling_size_MHz": 138, "highest_NQR_line_MHz": 72.0}, "Ir2": {"Vzz_1e21_V_per_m2": 7.97, "asymmetry": 0.9, "Vzz_axis": "at 33° to its shortest bond (to V)", "isotope": "191Ir", "quadrupole_coupling_size_MHz": 157, "highest_NQR_line_MHz": 88.7}, "Ir3": {"Vzz_1e21_V_per_m2": 5.01, "asymmetry": 0.94, "Vzz_axis": "at 48° to its shortest bond (to V)", "isotope": "191Ir", "quadrupole_coupling_size_MHz": 98.9, "highest_NQR_line_MHz": 56.2}}}, "structure": {"cell": {"a": 4.698, "b": 5.419, "c": 6.144, "alpha": 102.25, "beta": 97.87, "gamma": 106.43}, "sites": [["V", "2i", 0.1177, 0.4445, 0.1954], ["W", "2i", 0.3119, 0.8634, 0.6134], ["Ir", "2i", 0.0978, 0.9398, 0.2024], ["Ir", "2i", 0.2842, 0.3541, 0.5908], ["Ir", "2i", 0.4875, 0.7432, 0.9966]], "relaxed_in": "r²SCAN", "starting_structure": "a calculated one from the Alexandria database"}, "ground_state": {"method": "r²SCAN", "program": "dft", "energy_above_hull_meV_per_atom": 93, "magnetic_order": "none"}, "notes_on_the_results": {"notes": ["By Löwdin's projections in the DFT code, Ir1's d orbitals hold 7.90 electrons, and dxy + dx²−y² − (dxz + dyz)/2 − dz² is +0.01, with z along the axis of Vzz; Ir2's d orbitals hold 7.90 electrons, and dxy + dx²−y² − (dxz + dyz)/2 − dz² is −0.01, with z along the axis of Vzz; Ir3's d orbitals hold 7.89 electrons, and dxy + dx²−y² − (dxz + dyz)/2 − dz² is +0.05, with z along the axis of Vzz. These counts move charge from anions to cations, so they compare only between sites with like neighbours, and to about 0.03 electron. A positive imbalance makes Vzz more positive, but uneven p orbitals, which aren't counted, often outweigh it.", "The gradient at Ir1, Ir2 and Ir3 is less sure than the known error says.", "At V and W, a coarser mesh of k-points may change the gradient by up to a quarter, or by 0.04 × 10²¹ V/m² where it is small.", "Where the asymmetry is near 1, Vzz's sign and axis say little."]}, "run_times": {"this_property": ["r²SCAN single point with electric field gradients (10 atoms, 3,024 k-points): 3.7 min on 16 vCPUs (Intel Xeon).", "r²SCAN single point with electric field gradients on a coarser k-mesh as a check (10 atoms, 1,386 k-points): 1.7 min on 16 vCPUs (Intel Xeon).", "r²SCAN single point (10 atoms, 616 k-points): 48 s on 16 vCPUs (Intel Xeon).", "Together these used 99 vCPU-minutes."]}}